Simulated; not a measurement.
{"formula": "MoSeS", "space_group": "R3m", "property": "self-trapping of a carrier as a small polaron", "of": {"carrier": "hole"}, "method": {"name": "r²SCAN+rVV10 supercell at one k-point, searched from several distortions in PBEsol, with the carrier's self-interaction avoided by taking its energy from an orbital of the distorted, neutral cell and its forces from a run with a twentieth of it", "program": "VASP 6.6.1, with our DFT code for the permittivities", "known_error": "In 34 cases in oxides and halides, of which only three were free holes, it agreed with measurement on whether a carrier traps itself."}, "notes": ["A starting distortion around a single atom was calculated for Mo, S and Se."], "caution": "The crystal's structure or ground state is in some doubt; see the notes after the results.", "values": {"trapping_energy_eV": 0.0}, "structure": {"cell": {"a": 3.24, "c": 19.014}, "sites": [["Mo", "3a", 0, 0, 0], ["Se", "3a", 0, 0, 0.4223], ["S", "3a", 0, 0, 0.2534]], "relaxed_in": "r²SCAN+rVV10", "starting_structure": "a calculated one from the Open Quantum Materials Database"}, "ground_state": {"method": "r²SCAN+rVV10", "program": "our DFT code", "energy_above_hull_meV_per_atom": 7, "magnetic_order": "none"}, "notes_on_the_results": {"notes": ["The supercell has 48 atoms, and its images lie 9.8 Å apart. In that cell, at one mean-value k-point, away from Γ, VASP relaxed six starting distortions with PBEsol, in which none bound the hole, and then the likeliest of them with r²SCAN+rVV10. In r²SCAN+rVV10, at that k-point, the undistorted cell's highest filled orbital is 71% on Mo, 18% on S and 11% on Se, counting only what lies within spheres about the atoms.", "No self-trapped hole was found. From the likeliest starting structure it spread too far to count as localised in both functionals, even when the forces that it exerts on the atoms were artificially increased. So the trapping energy is given as 0. A large polaron, wider than the cell, isn't ruled out.", "The remaining notes are on the crystal's structure and ground state.", "At its size, the gap in r²SCAN+rVV10 is typically 20 to 40% too narrow, by our tests, and can be under half the real one."]}, "run_times": {"this_property": ["Our DFT code, r²SCAN single point, 2 runs (3 atoms): 4 s (196 k-points) and 4 s (722 k-points) on 4 vCPUs (AMD EPYC).", "Our DFT code, r²SCAN single point with band energies, 2 runs (3 atoms, 196 k-points): 3 s (bands at 37 k-points) and 5 s (bands at 151 k-points) on 4 vCPUs (AMD EPYC).", "Our DFT code, r²SCAN DFPT Γ-point phonons, permittivity and Born charges with their ground state (3 atoms, 338 k-points, further k-points of its own for the field's response): 37 s on 4 vCPUs (AMD EPYC)."]}}